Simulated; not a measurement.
{"formula": "BaVSi2O7", "space_group": "I4/m", "property": "orbital make-up of the electronic states", "method": {"name": "r²SCAN+U (U = 1 eV on V), with Löwdin's projections of the states", "program": "our DFT code", "known_error": "In our tests on eleven compounds of Cr to Ni, VASP's U, which acts on other orbitals than our DFT code's, gave the d states 1 to 9 points more of the valence edge, in one made the lowest empty state another band's, and moved the d states' centre up by up to 0.4 eV and the anion's p down by up to 0.6 in the five where those were compared, while another choice of orbitals often changes a share by 10 to 60% of itself."}, "notes": ["Our DFT code projects the states on free atoms' orbitals, made orthogonal by Löwdin's method, and our own script averages over energy, so counts and shares are approximate.", "A shell's centre is the mean energy of the middle 80% of its filled states, over all its element's atoms, and its marks are the means around their 10% and 90% points. Its count includes its share of the bonds, so a formally empty shell has one too.", "What a shell has below the lowest energy that is counted, as in the 2s bands of N, O and F, is left out, so its count can be short.", "Energies are from the valence-band top, and states are counted down to −12 eV, or −17 for Ba 5p. A shell may have gaps between its marks, so its centre is a mean and needn't be a level. Weight in a distant band can pull a mark far out, and the centre too.", "The U lowers the filled states of the shell that it acts on and raises the empty ones, so these figures depend on its size.", "The shares of the highest filled and the lowest empty state are means over any states that are degenerate with them. Those within 0.3 eV can differ, since a flatter band nearby can outweigh that state.", "The rest of the states lies in shells that aren't named, such as most elements' outer s, or in no orbital, as between the atoms. Most metals' empty p shells aren't projected on, so their neighbours' counts and shares take in part of that weight.", "The empty d shell of Ba is projected on for the shares, and not for the counts.", "The d shell of Ba is wide enough to take in part of the neighbours' states, so its weight in the filled states can be too high.", "These states are calculated without spin–orbit coupling, which would split Ba 5p.", "The remaining notes are on the crystal's structure and ground state.", "A real form can lie above another if it is made at high pressure or temperature. DFT can also misrank two forms, as r²SCAN puts rutile above anatase, and hcp Co above bcc.", "r²SCAN+U can choose the wrong magnetic order, or give one to a crystal that really has none.", "A U can give moments to a compound with one d electron that really has none, as it does the metal SrVO₃, and VO₂, whose ions really pair."], "caution": "The crystal's structure or ground state is in some doubt; see the notes after the results.", "structure": {"cell": {"a": 7.063, "c": 11.456}, "sites": [["Ba", "4d", 0, 0.5, 0.25], ["V", "4e", 0, 0, 0.1602], ["Si", "8h", 0.2586, 0.2917, 0], ["O", "4e", 0, 0, 0.3002], ["O", "8h", 0.2288, 0.5202, 0], ["O", "16i", 0.1624, 0.2139, 0.1183]], "relaxed_in": "r²SCAN+U (U = 1 eV on V)", "starting_structure": "a calculated one from the Materials Project"}, "values": {"filled_shells": {"Ba 5p": {"electrons_per_atom": 5.9, "centre_eV": -12.31, "lower_mark_eV": -12.4, "upper_mark_eV": -11.8}, "V 3d": {"electrons_per_atom": 3.0, "centre_eV": -3.61, "lower_mark_eV": -6.2, "upper_mark_eV": -0.1}, "Si 3p": {"electrons_per_atom": 0.9, "centre_eV": -6.38, "lower_mark_eV": -9.1, "upper_mark_eV": -3.7}, "O 2p": {"electrons_per_atom": 5.1, "centre_eV": -4.38, "lower_mark_eV": -7.5, "upper_mark_eV": -2.5}}, "shares_within_0.3_eV_of_the_valence_band_top_percent": {"V 3d": 74, "O 2p": 21, "Si 3p": 2, "Ba 5d": 1, "the rest": 2}, "shares_within_0.3_eV_of_the_conduction_band_bottom_percent": {"V 3d": 69, "O 2p": 25, "Ba 5d": 1, "Si 3p": 1, "the rest": 3}, "shares_of_the_highest_filled_state_percent": {"V 3d": 72, "O 2p": 24, "Si 3p": 1, "the rest": 2}, "shares_of_the_lowest_empty_state_percent": {"V 3d": 70, "O 2p": 23, "Ba 5d": 2, "Si 3p": 1, "the rest": 3}}, "ground_state": {"method": "r²SCAN+U", "program": "our DFT code", "energy_above_hull_meV_per_atom": 10, "magnetic_order": "antiferromagnetic"}, "notes_on_the_results": {"notes": ["The highest energy at which Ba 5p holds most of the states is −12.21 eV, and the next band begins 1.65 eV above that.", "The remaining notes are on the crystal's structure and ground state.", "The crystal lies 10 meV per atom above another structure of this formula, one from the Materials Project in space group Cmcm.", "The electrons with a U may settle in several states, and this is the lowest that a search found in this cell."]}, "run_times": {"this_property": ["Our DFT code, r²SCAN+U single point with density of states, 2 runs (22 atoms, 5×5×5 k-mesh, 10×10×10 k-mesh for the density of states, spin-polarised): 75 s to 2.3 min each on 16 vCPUs.", "Of these, the runs added for the analysis of the shells used 20 vCPU-minutes.", "Of these, the runs added for the analysis of the band edges used 37 vCPU-minutes."]}}